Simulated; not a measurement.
{"material": "Sn(100) on TiSi₂(001) (C49 structure)", "family": "metal films on silicides and a germanide", "design": {"metal": "Sn(100)", "substrate": "C49-TiSi2(001)"}, "interface": "Sn(100) on TiSi₂(001) (C49 structure)", "metal_structure": "β-tin", "model": "A clean film on a clean face, at 0 K. It is strained to a common cell with at least six of its atoms to a layer, and never to a smaller one or a multiple of that, even where the two lattices match, so it usually meets the face at many different sites. The work of adhesion is the work to part them, or twice the metal's surface energy if that is less. The contact angle follows from it by the Young–Dupré equation.", "method": "r²SCAN+rVV10 with PAW at 450 eV, in the DFT code. The learned potential PET-MAD searched for the face's reconstruction and the film's placing, and DFT relaxed the lowest that it found, with the ceramic's lower half held and the film's outer layers rigid. There is no dipole correction. Each material's crystal and surface energy, and an insulator's band edges, were calculated once beforehand, and aren't among this design's timed runs.", "check_against_measurements": {"summary": "No measurement of wetting was found for these crystals, so the values are unchecked. On insulating oxides and halides, the same method's changes were 0.73 J/m² off, against 0.84 for predicting none.", "properties": {}}, "caution": "Some of these results are doubtful; see the notes after them.", "work_of_adhesion_J_per_m2": 1.19, "work_to_part_J_per_m2": 1.42, "work_to_part_before_sides_relax_J_per_m2": 1.74, "work_to_part_by_PET_MAD_J_per_m2": 1.21, "contact_angle_degrees": 0, "metal_surface_energy_J_per_m2": 0.59, "ceramic_surface_energy_mean_of_both_faces_J_per_m2": 1.88, "first_layer_above_highest_ceramic_atom_angstrom": 2.2, "first_layer_to_nearest_ceramic_atom": {"Sn–Ti": {"least_angstrom": 2.88, "mean_angstrom": 3.2}, "Sn–Si": {"least_angstrom": 2.61, "mean_angstrom": 2.85}}, "in_the_top_angstrom_of_a_cell_of_the_bare_face": "2 Si and 1 Ti", "area_angstrom2": 94.9, "film_principal_strains": [0.0674, -0.0398], "angle_as_laid_between_film_shortest_in_plane_bond_and_face_shortest_repeat_degrees": 12.0, "k_mesh": [4, 2, 1], "crystals": ["TiSi₂ is indexed in Cmcm, with a = 3.521 Å, b = 13.469 Å, c = 3.562 Å, as DFT relaxed it. It started from the Materials Project's entry mp-1077503, which PET-MAD relaxed first."], "structure_relaxed_by_PET_MAD": {"cell_angstrom": [[-1.781, -6.814, 0.0], [13.031, -3.407, 0.0], [0.0, 0.0, 31.314]], "elements": ["Ti", "Ti", "Ti", "Ti", "Si", "Si", "Si", "Si", "Si", "Si", "Si", "Si", "Ti", "Ti", "Ti", "Ti", "Si", "Si", "Si", "Si", "Si", "Si", "Si", "Si", "Ti", "Ti", "Ti", "Ti", "Si", "Si", "Si", "Si", "Si", "Si", "Si", "Si", "Ti", "Ti", "Ti", "Ti", "Si", "Si", "Si", "Si", "Si", "Si", "Si", "Si", "Ti", "Ti", "Ti", "Ti", "Si", "Si", "Si", "Si", "Si", "Si", "Si", "Si", "Ti", "Ti", "Ti", "Ti", "Si", "Si", "Si", "Si", "Si", "Si", "Si", "Si", "Sn", "Sn", "Sn", "Sn", "Sn", "Sn", "Sn", "Sn", "Sn", "Sn", "Sn", "Sn", "Sn", "Sn", "Sn", "Sn", "Sn", "Sn", "Sn", "Sn", "Sn", "Sn", "Sn", "Sn", "Sn", "Sn", "Sn", "Sn", "Sn", "Sn", "Sn", "Sn", "Sn", "Sn", "Sn", "Sn", "Sn", "Sn", "Sn", "Sn"], "positions_angstrom": [[3.86, -6.47, 5.693], [4.751, -3.063, 5.693], [10.821, -6.47, 5.693], [11.712, -3.063, 5.693], [-0.735, -5.268, 5.5], [0.155, -1.861, 5.5], [6.226, -5.268, 5.5], [7.116, -1.861, 5.5], [2.367, -4.26, 5.622], [3.258, -0.853, 5.622], [9.328, -4.26, 5.622], [8.437, -7.667, 5.622], [0.416, -3.749, 7.372], [1.306, -0.342, 7.372], [7.377, -3.749, 7.372], [6.486, -7.156, 7.372], [4.877, -4.915, 7.392], [5.768, -1.508, 7.392], [11.838, -4.915, 7.392], [10.947, -8.322, 7.392], [1.913, -5.961, 7.321], [2.804, -2.554, 7.321], [8.874, -5.961, 7.321], [9.764, -2.554, 7.321], [3.837, -6.463, 9.174], [4.728, -3.056, 9.174], [10.798, -6.463, 9.174], [11.689, -3.056, 9.174], [-0.573, -5.31, 9.174], [0.318, -1.903, 9.174], [6.388, -5.31, 9.174], [7.279, -1.903, 9.174], [2.362, -4.257, 9.174], [3.253, -0.85, 9.174], [9.323, -4.257, 9.174], [8.432, -7.664, 9.174], [0.453, -3.762, 10.926], [1.347, -0.346, 10.926], [7.408, -3.758, 10.944], [6.517, -7.167, 10.927], [4.849, -4.924, 10.972], [5.749, -1.488, 10.974], [11.811, -4.907, 10.921], [10.917, -8.314, 10.919], [1.939, -5.965, 10.958], [2.814, -2.554, 10.937], [8.885, -5.964, 10.924], [9.776, -2.556, 10.925], [3.828, -6.458, 12.8], [4.713, -3.054, 12.727], [10.818, -6.469, 12.645], [11.707, -3.057, 12.646], [-0.599, -5.3, 12.713], [0.308, -1.894, 12.7], [6.395, -5.34, 12.742], [7.295, -1.891, 12.749], [2.327, -4.231, 12.772], [1.435, -7.662, 12.777], [9.347, -4.273, 12.698], [8.426, -7.667, 12.707], [0.339, -3.704, 14.45], [1.235, -0.33, 14.446], [7.514, -3.805, 14.44], [6.587, -7.187, 14.513], [5.071, -4.779, 14.629], [5.869, -1.739, 14.635], [11.778, -4.886, 14.495], [10.862, -8.287, 14.486], [1.743, -5.907, 14.469], [2.722, -2.535, 14.504], [8.998, -6.011, 14.453], [8.109, -9.399, 14.449], [5.73, -8.96, 16.913], [2.638, -9.912, 16.957], [8.743, -7.851, 16.706], [9.954, -15.4, 16.932], [12.858, -14.38, 17.016], [8.038, -11.234, 16.659], [4.988, -12.161, 16.917], [11.069, -11.874, 16.924], [13.992, -10.824, 16.926], [16.867, -9.857, 16.323], [5.373, -12.26, 19.912], [4.169, -6.169, 19.993], [8.31, -11.584, 19.842], [11.29, -10.977, 19.977], [14.265, -10.3, 19.908], [5.177, -9.096, 19.905], [15.26, -13.27, 20.018], [8.152, -8.421, 19.842], [9.325, -14.597, 19.963], [12.28, -13.964, 19.969], [6.112, -8.961, 22.881], [3.15, -9.642, 22.881], [9.074, -8.279, 22.881], [10.256, -14.412, 22.881], [13.218, -13.73, 22.881], [7.443, -11.856, 22.881], [4.481, -12.538, 22.881], [10.406, -11.175, 22.881], [13.368, -10.494, 22.881], [16.331, -9.812, 22.881], [5.221, -12.368, 25.814], [4.04, -6.235, 25.814], [8.184, -11.686, 25.814], [11.146, -11.005, 25.814], [14.109, -10.323, 25.814], [5.372, -9.131, 25.814], [15.44, -13.219, 25.814], [8.334, -8.45, 25.814], [9.515, -14.582, 25.814], [12.478, -13.901, 25.814]]}, "structure_relaxed_by_DFT": {"cell_angstrom": [[-1.781, -6.814, 0.0], [13.031, -3.407, 0.0], [0.0, 0.0, 31.314]], "elements": ["Ti", "Ti", "Ti", "Ti", "Si", "Si", "Si", "Si", "Si", "Si", "Si", "Si", "Ti", "Ti", "Ti", "Ti", "Si", "Si", "Si", "Si", "Si", "Si", "Si", "Si", "Ti", "Ti", "Ti", "Ti", "Si", "Si", "Si", "Si", "Si", "Si", "Si", "Si", "Ti", "Ti", "Ti", "Ti", "Si", "Si", "Si", "Si", "Si", "Si", "Si", "Si", "Ti", "Ti", "Ti", "Ti", "Si", "Si", "Si", "Si", "Si", "Si", "Si", "Si", "Ti", "Ti", "Ti", "Ti", "Si", "Si", "Si", "Si", "Si", "Si", "Si", "Si", "Sn", "Sn", "Sn", "Sn", "Sn", "Sn", "Sn", "Sn", "Sn", "Sn", "Sn", "Sn", "Sn", "Sn", "Sn", "Sn", "Sn", "Sn", "Sn", "Sn", "Sn", "Sn", "Sn", "Sn", "Sn", "Sn", "Sn", "Sn", "Sn", "Sn", "Sn", "Sn", "Sn", "Sn", "Sn", "Sn", "Sn", "Sn", "Sn", "Sn"], "positions_angstrom": [[3.86, -6.47, 5.693], [4.751, -3.063, 5.693], [10.821, -6.47, 5.693], [11.712, -3.063, 5.693], [-0.735, -5.268, 5.5], [0.155, -1.861, 5.5], [6.226, -5.268, 5.5], [7.116, -1.861, 5.5], [2.367, -4.26, 5.622], [3.258, -0.853, 5.622], [9.328, -4.26, 5.622], [8.437, -7.667, 5.622], [0.416, -3.749, 7.372], [1.306, -0.342, 7.372], [7.377, -3.749, 7.372], [6.486, -7.156, 7.372], [4.877, -4.915, 7.392], [5.768, -1.508, 7.392], [11.838, -4.915, 7.392], [10.947, -8.322, 7.392], [1.913, -5.961, 7.321], [2.804, -2.554, 7.321], [8.874, -5.961, 7.321], [9.764, -2.554, 7.321], [3.837, -6.463, 9.174], [4.728, -3.056, 9.174], [10.798, -6.463, 9.174], [11.689, -3.056, 9.174], [-0.573, -5.31, 9.174], [0.318, -1.903, 9.174], [6.388, -5.31, 9.174], [7.279, -1.903, 9.174], [2.362, -4.257, 9.174], [3.253, -0.85, 9.174], [9.323, -4.257, 9.174], [8.432, -7.664, 9.174], [0.448, -3.757, 10.946], [1.34, -0.345, 10.945], [7.4, -3.755, 10.963], [6.51, -7.164, 10.951], [4.864, -4.924, 10.982], [5.762, -1.492, 10.983], [11.829, -4.91, 10.936], [10.934, -8.316, 10.934], [1.938, -5.965, 10.964], [2.817, -2.554, 10.947], [8.888, -5.963, 10.943], [9.78, -2.556, 10.944], [3.844, -6.461, 12.829], [4.727, -3.055, 12.757], [10.826, -6.468, 12.681], [11.718, -3.059, 12.682], [-0.602, -5.293, 12.743], [0.314, -1.894, 12.726], [6.398, -5.337, 12.763], [7.298, -1.89, 12.767], [2.339, -4.236, 12.78], [1.446, -7.662, 12.787], [9.35, -4.269, 12.729], [8.434, -7.668, 12.735], [0.373, -3.71, 14.486], [1.262, -0.334, 14.476], [7.5, -3.791, 14.461], [6.579, -7.185, 14.543], [5.046, -4.798, 14.645], [5.854, -1.684, 14.639], [11.79, -4.89, 14.512], [10.864, -8.286, 14.51], [1.771, -5.907, 14.482], [2.768, -2.546, 14.51], [8.993, -6.004, 14.49], [8.109, -9.394, 14.494], [5.782, -8.942, 16.887], [2.735, -9.912, 17.072], [8.804, -7.833, 16.726], [10.03, -15.392, 16.928], [12.934, -14.369, 17.031], [8.065, -11.25, 16.679], [5.029, -12.167, 16.895], [11.094, -11.904, 16.92], [14.005, -10.873, 16.923], [16.868, -9.839, 16.416], [5.394, -12.274, 19.902], [4.185, -6.168, 19.928], [8.327, -11.572, 19.794], [11.315, -11.015, 19.931], [14.295, -10.318, 19.891], [5.196, -9.099, 19.874], [15.276, -13.295, 20.004], [8.166, -8.4, 19.797], [9.339, -14.624, 19.897], [12.296, -13.956, 19.97], [6.103, -8.96, 22.86], [3.141, -9.641, 22.86], [9.066, -8.278, 22.86], [10.247, -14.411, 22.86], [13.209, -13.729, 22.86], [7.434, -11.856, 22.86], [4.472, -12.537, 22.86], [10.397, -11.174, 22.86], [13.359, -10.493, 22.86], [16.322, -9.811, 22.86], [5.212, -12.366, 25.794], [4.031, -6.234, 25.794], [8.175, -11.685, 25.794], [11.137, -11.004, 25.794], [14.1, -10.322, 25.794], [5.363, -9.13, 25.794], [15.431, -13.218, 25.794], [8.325, -8.449, 25.794], [9.506, -14.581, 25.794], [12.469, -13.9, 25.794]]}, "work_of_adhesion_is_capped": "The calculated work to part is larger than the metal's own work of cohesion, so the work of adhesion is the latter. The work to part is the interface's, and a margin of under about 0.1 J/m² doesn't settle which would break first.", "notes_on_the_results": {"warnings": ["The first layer's atoms have moved sideways against one another by 0.7 Å in rms, so that layer has turned or rearranged under the rest of the film, and the results are for that structure. In PET-MAD this placing takes 1.21 J/m² to part, against a median of 1.19 for all 16."]}, "run_times": ["search of a film's placings with PET-MAD (112 atoms): 56 s on 16 vCPUs (Intel Xeon).", "r²SCAN+rVV10 relaxation of a slab, 5 runs (40 to 112 atoms): 37 to 721 s each on 16 vCPUs (AMD EPYC, Intel Xeon)."]}